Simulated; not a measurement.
{"series": "exchange with a surface group, as the crystal changes (reaction: H₂(g) + CH₃* → H* + CH₄(g); face: (001)-2×4 with mixed dimers; cover of the other sites: none; other atom's group: H)", "what_changes": "the crystal", "about": "These values are gathered from the members' own records, and the series may have further members that aren't given here. A pair of members is compared in the methods that have both. The methods disagree on it if two put it in opposite orders, each by more than any stated margin, and it's otherwise too close to tell if one is within that margin. Signs are counted likewise. A percentage is null where the mean size is within the margin. Agreement between methods doesn't show that they're right.", "quantities": [{"quantity": "the barrier from the lowest earlier minimum on the surface to the saddle, in eV", "methods_and_checks": ["Plane-wave PAW DFT on slabs in the DFT code, with no zero-point terms. A learned potential proposed the structures, r²SCAN+rVV10 converged them, and any other method is a single point on those. This sort of step hasn't been checked against measurements. Where 17 of our saddles' energies from the gas were set against experiments, mostly for small molecules on silicon and metals, r²SCAN+rVV10 was off by 0.38 eV on average (70% of their mean size), and too low in 16. On the same structures the error was 0.30 eV (55%) in rev-vdW-DF2, 0.28 eV (51%) in RPBE. RPBE has no dispersion term, so can put a state that dispersion binds, as it does a large adsorbed molecule, far too high. The methods' agreement is therefore also counted without it."], "members": [{"member": "GaP, at a surface Ga atom", "r²SCAN+rVV10": 1.73, "HSE06-D3(BJ)": 1.77, "rev-vdW-DF2": 1.78, "RPBE": 1.9, "ωB97M-V": 1.84}, {"member": "InP, at a surface In atom", "r²SCAN+rVV10": 1.81, "HSE06-D3(BJ)": 1.83, "rev-vdW-DF2": 1.82, "RPBE": 1.9, "ωB97M-V": 1.9}], "agreement": {"margin": 0.03, "all methods but RPBE": {"on_each_member's_sign": {"agree": 2, "disagree": 0}, "on_each_pair's_order": {"agree": 1, "disagree": 0}}, "all methods": {"on_each_member's_sign": {"agree": 2, "disagree": 0}, "on_each_pair's_order": {"agree": 0, "disagree": 0, "too_close_to_tell": 1}}, "HSE06-D3(BJ) against r²SCAN+rVV10": {"on_each_member's_sign": {"agree": 2, "disagree": 0}, "on_each_pair's_order": {"agree": 1, "disagree": 0}, "mean_difference": 0.03, "mean_absolute_difference_as_percent_of_the_mean_size": 1.7, "mean_absolute_difference_in_changes_between_members_as_percent_of_their_mean_size": 25.0}, "rev-vdW-DF2 against r²SCAN+rVV10": {"on_each_member's_sign": {"agree": 2, "disagree": 0}, "on_each_pair's_order": {"agree": 1, "disagree": 0}, "mean_difference": 0.03, "mean_absolute_difference_as_percent_of_the_mean_size": 1.7, "mean_absolute_difference_in_changes_between_members_as_percent_of_their_mean_size": 50.0}, "ωB97M-V against r²SCAN+rVV10": {"on_each_member's_sign": {"agree": 2, "disagree": 0}, "on_each_pair's_order": {"agree": 1, "disagree": 0}, "mean_difference": 0.1, "mean_absolute_difference_as_percent_of_the_mean_size": 5.6, "mean_absolute_difference_in_changes_between_members_as_percent_of_their_mean_size": 25.0}, "RPBE against r²SCAN+rVV10": {"on_each_member's_sign": {"agree": 2, "disagree": 0}, "on_each_pair's_order": {"agree": 0, "disagree": 0, "too_close_to_tell": 1}, "mean_difference": 0.13, "mean_absolute_difference_as_percent_of_the_mean_size": 7.3, "mean_absolute_difference_in_changes_between_members_as_percent_of_their_mean_size": 100.0}}}, {"quantity": "the largest rise on the whole way from the reactants to the products, any desorption included, in eV", "methods_and_checks": ["Plane-wave PAW DFT on slabs in the DFT code, with no zero-point terms. A learned potential proposed the structures, r²SCAN+rVV10 converged them, and any other method is a single point on those. This sort of step hasn't been checked against measurements. Where 17 of our saddles' energies from the gas were set against experiments, mostly for small molecules on silicon and metals, r²SCAN+rVV10 was off by 0.38 eV on average (70% of their mean size), and too low in 16. On the same structures the error was 0.30 eV (55%) in rev-vdW-DF2, 0.28 eV (51%) in RPBE. RPBE has no dispersion term, so can put a state that dispersion binds, as it does a large adsorbed molecule, far too high. The methods' agreement is therefore also counted without it."], "members": [{"member": "GaP, at a surface Ga atom", "r²SCAN+rVV10": 1.73, "HSE06-D3(BJ)": 1.77, "rev-vdW-DF2": 1.78, "RPBE": 1.94, "ωB97M-V": 1.84}, {"member": "InP, at a surface In atom", "r²SCAN+rVV10": 1.81, "HSE06-D3(BJ)": 1.83, "rev-vdW-DF2": 1.82, "RPBE": 1.9, "ωB97M-V": 1.9}], "agreement": {"margin": 0.03, "all methods but RPBE": {"on_each_member's_sign": {"agree": 2, "disagree": 0}, "on_each_pair's_order": {"agree": 1, "disagree": 0}}, "all methods": {"on_each_member's_sign": {"agree": 2, "disagree": 0}, "on_each_pair's_order": {"agree": 0, "disagree": 1}}, "HSE06-D3(BJ) against r²SCAN+rVV10": {"on_each_member's_sign": {"agree": 2, "disagree": 0}, "on_each_pair's_order": {"agree": 1, "disagree": 0}, "mean_difference": 0.03, "mean_absolute_difference_as_percent_of_the_mean_size": 1.7, "mean_absolute_difference_in_changes_between_members_as_percent_of_their_mean_size": 25.0}, "rev-vdW-DF2 against r²SCAN+rVV10": {"on_each_member's_sign": {"agree": 2, "disagree": 0}, "on_each_pair's_order": {"agree": 1, "disagree": 0}, "mean_difference": 0.03, "mean_absolute_difference_as_percent_of_the_mean_size": 1.7, "mean_absolute_difference_in_changes_between_members_as_percent_of_their_mean_size": 50.0}, "ωB97M-V against r²SCAN+rVV10": {"on_each_member's_sign": {"agree": 2, "disagree": 0}, "on_each_pair's_order": {"agree": 1, "disagree": 0}, "mean_difference": 0.1, "mean_absolute_difference_as_percent_of_the_mean_size": 5.6, "mean_absolute_difference_in_changes_between_members_as_percent_of_their_mean_size": 25.0}, "RPBE against r²SCAN+rVV10": {"on_each_member's_sign": {"agree": 2, "disagree": 0}, "on_each_pair's_order": {"agree": 0, "disagree": 1}, "mean_difference": 0.15, "mean_absolute_difference_as_percent_of_the_mean_size": 8.5, "mean_absolute_difference_in_changes_between_members_as_percent_of_their_mean_size": 150.0}}}, {"quantity": "the saddle's energy from the gas, in eV", "methods_and_checks": ["Plane-wave PAW DFT on slabs in the DFT code, with no zero-point terms. A learned potential proposed the structures, r²SCAN+rVV10 converged them, and any other method is a single point on those. This sort of step hasn't been checked against measurements. Where 17 of our saddles' energies from the gas were set against experiments, mostly for small molecules on silicon and metals, r²SCAN+rVV10 was off by 0.38 eV on average (70% of their mean size), and too low in 16. On the same structures the error was 0.30 eV (55%) in rev-vdW-DF2, 0.28 eV (51%) in RPBE. RPBE has no dispersion term, so can put a state that dispersion binds, as it does a large adsorbed molecule, far too high. The methods' agreement is therefore also counted without it."], "members": [{"member": "GaP, at a surface Ga atom", "r²SCAN+rVV10": 1.68, "HSE06-D3(BJ)": 1.69, "rev-vdW-DF2": 1.72, "RPBE": 1.94, "ωB97M-V": 1.76}, {"member": "InP, at a surface In atom", "r²SCAN+rVV10": 1.77, "HSE06-D3(BJ)": 1.75, "rev-vdW-DF2": 1.77, "RPBE": 1.92, "ωB97M-V": 1.84}], "agreement": {"margin": 0.03, "all methods but RPBE": {"on_each_member's_sign": {"agree": 2, "disagree": 0}, "on_each_pair's_order": {"agree": 1, "disagree": 0}}, "all methods": {"on_each_member's_sign": {"agree": 2, "disagree": 0}, "on_each_pair's_order": {"agree": 0, "disagree": 0, "too_close_to_tell": 1}}, "HSE06-D3(BJ) against r²SCAN+rVV10": {"on_each_member's_sign": {"agree": 2, "disagree": 0}, "on_each_pair's_order": {"agree": 1, "disagree": 0}, "mean_difference": -0.005, "mean_absolute_difference_as_percent_of_the_mean_size": 0.9, "mean_absolute_difference_in_changes_between_members_as_percent_of_their_mean_size": 33.3}, "rev-vdW-DF2 against r²SCAN+rVV10": {"on_each_member's_sign": {"agree": 2, "disagree": 0}, "on_each_pair's_order": {"agree": 1, "disagree": 0}, "mean_difference": 0.02, "mean_absolute_difference_as_percent_of_the_mean_size": 1.2, "mean_absolute_difference_in_changes_between_members_as_percent_of_their_mean_size": 44.4}, "ωB97M-V against r²SCAN+rVV10": {"on_each_member's_sign": {"agree": 2, "disagree": 0}, "on_each_pair's_order": {"agree": 1, "disagree": 0}, "mean_difference": 0.075, "mean_absolute_difference_as_percent_of_the_mean_size": 4.3, "mean_absolute_difference_in_changes_between_members_as_percent_of_their_mean_size": 11.1}, "RPBE against r²SCAN+rVV10": {"on_each_member's_sign": {"agree": 2, "disagree": 0}, "on_each_pair's_order": {"agree": 0, "disagree": 0, "too_close_to_tell": 1}, "mean_difference": 0.205, "mean_absolute_difference_as_percent_of_the_mean_size": 11.9, "mean_absolute_difference_in_changes_between_members_as_percent_of_their_mean_size": 122.2}}}, {"quantity": "the adsorption energy, in eV", "methods_and_checks": ["Plane-wave PAW DFT on slabs in the DFT code, with no zero-point terms. A learned potential proposed the structures, r²SCAN+rVV10 converged them, and any other method is a single point on those. This sort of step hasn't been checked against measurements. Where 17 of our saddles' energies from the gas were set against experiments, mostly for small molecules on silicon and metals, r²SCAN+rVV10 was off by 0.38 eV on average (70% of their mean size), and too low in 16. On the same structures the error was 0.30 eV (55%) in rev-vdW-DF2, 0.28 eV (51%) in RPBE. RPBE has no dispersion term, so can put a state that dispersion binds, as it does a large adsorbed molecule, far too high. The methods' agreement is therefore also counted without it."], "members": [{"member": "GaP, at a surface Ga atom", "r²SCAN+rVV10": -0.05, "HSE06-D3(BJ)": -0.08, "rev-vdW-DF2": -0.05, "RPBE": 0.04, "ωB97M-V": -0.08}, {"member": "InP, at a surface In atom", "r²SCAN+rVV10": -0.05, "HSE06-D3(BJ)": -0.08, "rev-vdW-DF2": -0.05, "RPBE": 0.02, "ωB97M-V": -0.07}], "agreement": {"margin": 0.03, "all methods but RPBE": {"on_each_member's_sign": {"agree": 2, "disagree": 0}, "on_each_pair's_order": {"agree": 0, "disagree": 0, "too_close_to_tell": 1}}, "all methods": {"on_each_member's_sign": {"agree": 0, "disagree": 1, "too_close_to_tell": 1}, "on_each_pair's_order": {"agree": 0, "disagree": 0, "too_close_to_tell": 1}}, "HSE06-D3(BJ) against r²SCAN+rVV10": {"on_each_member's_sign": {"agree": 2, "disagree": 0}, "on_each_pair's_order": {"agree": 0, "disagree": 0, "too_close_to_tell": 1}, "mean_difference": -0.03, "mean_absolute_difference_as_percent_of_the_mean_size": 60.0, "mean_absolute_difference_in_changes_between_members_as_percent_of_their_mean_size": null}, "rev-vdW-DF2 against r²SCAN+rVV10": {"on_each_member's_sign": {"agree": 2, "disagree": 0}, "on_each_pair's_order": {"agree": 0, "disagree": 0, "too_close_to_tell": 1}, "mean_difference": 0.0, "mean_absolute_difference_as_percent_of_the_mean_size": 0.0, "mean_absolute_difference_in_changes_between_members_as_percent_of_their_mean_size": null}, "ωB97M-V against r²SCAN+rVV10": {"on_each_member's_sign": {"agree": 2, "disagree": 0}, "on_each_pair's_order": {"agree": 0, "disagree": 0, "too_close_to_tell": 1}, "mean_difference": -0.025, "mean_absolute_difference_as_percent_of_the_mean_size": 50.0, "mean_absolute_difference_in_changes_between_members_as_percent_of_their_mean_size": null}, "RPBE against r²SCAN+rVV10": {"on_each_member's_sign": {"agree": 0, "disagree": 1, "too_close_to_tell": 1}, "on_each_pair's_order": {"agree": 0, "disagree": 0, "too_close_to_tell": 1}, "mean_difference": 0.08, "mean_absolute_difference_as_percent_of_the_mean_size": 160.0, "mean_absolute_difference_in_changes_between_members_as_percent_of_their_mean_size": null}}}, {"quantity": "the reaction energy, in eV", "methods_and_checks": ["Plane-wave PAW DFT on slabs in the DFT code, with no zero-point terms. A learned potential proposed the structures, r²SCAN+rVV10 converged them, and any other method is a single point on those. This sort of step hasn't been checked against measurements. Where 17 of our saddles' energies from the gas were set against experiments, mostly for small molecules on silicon and metals, r²SCAN+rVV10 was off by 0.38 eV on average (70% of their mean size), and too low in 16. On the same structures the error was 0.30 eV (55%) in rev-vdW-DF2, 0.28 eV (51%) in RPBE. RPBE has no dispersion term, so can put a state that dispersion binds, as it does a large adsorbed molecule, far too high. The methods' agreement is therefore also counted without it."], "members": [{"member": "GaP, at a surface Ga atom", "r²SCAN+rVV10": -0.4, "HSE06-D3(BJ)": -0.41, "rev-vdW-DF2": -0.35, "RPBE": -0.48, "ωB97M-V": -0.41}, {"member": "InP, at a surface In atom", "r²SCAN+rVV10": -0.46, "HSE06-D3(BJ)": -0.49, "rev-vdW-DF2": -0.41, "RPBE": -0.51, "ωB97M-V": -0.49}], "agreement": {"margin": 0.03, "all methods but RPBE": {"on_each_member's_sign": {"agree": 2, "disagree": 0}, "on_each_pair's_order": {"agree": 1, "disagree": 0}}, "all methods": {"on_each_member's_sign": {"agree": 2, "disagree": 0}, "on_each_pair's_order": {"agree": 0, "disagree": 0, "too_close_to_tell": 1}}, "HSE06-D3(BJ) against r²SCAN+rVV10": {"on_each_member's_sign": {"agree": 2, "disagree": 0}, "on_each_pair's_order": {"agree": 1, "disagree": 0}, "mean_difference": -0.02, "mean_absolute_difference_as_percent_of_the_mean_size": 4.7, "mean_absolute_difference_in_changes_between_members_as_percent_of_their_mean_size": 33.3}, "rev-vdW-DF2 against r²SCAN+rVV10": {"on_each_member's_sign": {"agree": 2, "disagree": 0}, "on_each_pair's_order": {"agree": 1, "disagree": 0}, "mean_difference": 0.05, "mean_absolute_difference_as_percent_of_the_mean_size": 11.6, "mean_absolute_difference_in_changes_between_members_as_percent_of_their_mean_size": 0.0}, "ωB97M-V against r²SCAN+rVV10": {"on_each_member's_sign": {"agree": 2, "disagree": 0}, "on_each_pair's_order": {"agree": 1, "disagree": 0}, "mean_difference": -0.02, "mean_absolute_difference_as_percent_of_the_mean_size": 4.7, "mean_absolute_difference_in_changes_between_members_as_percent_of_their_mean_size": 33.3}, "RPBE against r²SCAN+rVV10": {"on_each_member's_sign": {"agree": 2, "disagree": 0}, "on_each_pair's_order": {"agree": 0, "disagree": 0, "too_close_to_tell": 1}, "mean_difference": -0.065, "mean_absolute_difference_as_percent_of_the_mean_size": 15.1, "mean_absolute_difference_in_changes_between_members_as_percent_of_their_mean_size": 50.0}}}]}